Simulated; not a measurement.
{"formula": "LuNi4Cd", "space_group": "F-43m", "property": "surface energy and work function", "of": {"face": "(1 1 1)", "terminations": ["Cd, with Ni at 0.49 Å beneath it as cut", "3 Ni, with Lu at 1.50 Å beneath it as cut"]}, "method": {"name": "r²SCAN on a slab", "program": "dft", "known_error": "In our r²SCAN tests, work functions were 0.2 eV too low on average and up to 0.7 (37 faces of 16 crystals), and five elements' mean surface energies within 21% of measurement; compounds' are untested."}, "notes": ["The slab has no spin, so any moment that Ni would take up at the face is left out.", "The surface stress is rough: in our test on one face of a metal, it went from 0.8 to 1.9 N/m with the mesh and the thickness.", "The cut breaks 29.1 Ni–Cd (2.86 Å), 14.5 Lu–Ni (2.86 Å), 14.5 Ni–Ni (2.42 Å) and 4.8 Lu–Cd (2.99 Å) bonds per nm², for the two new faces together.", "The slab's two sides differ, so its energy and stress are their means, and any pair of numbers is in the order of the terminations.", "The slab is bare and stoichiometric. A learned potential (PET-OMat) chose its cut and starting positions, from which r²SCAN relaxed it, with its middle held. A reconstruction may have been missed, and no other thickness was tried."], "caution": "The crystal's structure or ground state is in some doubt; see the notes after the results.", "values": {"mean_surface_energy_J_per_m2": 1.94, "work_function_eV": [4.45, 4.82], "mean_tensile_surface_stress_averaged_over_directions_N_per_m": 1.3, "outer_atoms_move_out_from_slab_middle_A": [{"Cd": 0.04}, {"Ni": -0.11}]}, "structure": {"cell": {"a": 6.901}, "sites": [["Lu", "4a", 0, 0, 0], ["Ni", "16e", 0.6242, 0.6242, 0.6242], ["Cd", "4c", 0.25, 0.25, 0.25]], "relaxed_in": "r²SCAN", "starting_structure": "a calculated one from the Materials Project", "slab": {"atoms": 18, "thickness_A": 12.0, "surface_cell": {"a": 4.88, "b": 4.88, "gamma": 120.0}}}, "ground_state": {"method": "r²SCAN", "program": "dft", "energy_above_hull_meV_per_atom": 0, "magnetic_order": "none", "kind_of_order_is_decided_in_this_method": false}, "notes_on_the_results": {"notes": ["Another cut of this face gives 1.96 J/m², as the mean of its two sides.", "The remaining notes are on the crystal's structure and ground state.", "A rougher run with a net moment of 1 μB held in the primitive cell lay 6.2 meV per atom lower, so a state with moments probably lies lower."]}, "run_times": {"this_property": ["The learned potential PET-OMat, first guess at the structure, which DFT may not use (6 atoms): 13 s on 4 vCPUs (AMD EPYC).", "The learned potential PET-OMat, screening and relaxations of candidate slabs, 3 runs (at most 96 atoms): from 29 s (1 face) to 3.2 min (7 faces) on 16 vCPUs, summing to 4.2 min.", "r²SCAN relaxation in a fixed cell, 8 runs (cell with vacuum, 4 steps): from 17 s (18 atoms, 64 k-points) to 2.6 min (60 atoms, 24 k-points) on 16 vCPUs, summing to 11 min.", "r²SCAN single point, 11 runs: from 21 s (18 atoms, 144 k-points, cell with vacuum) to 4.3 min (60 atoms, 48 k-points, cell with vacuum) on 16 vCPUs, summing to 19 min.", "r²SCAN single point, 3 runs (6 atoms): from 70 s (2,448 k-points) to 2.1 min (2,592 k-points) on 4 vCPUs (AMD EPYC), summing to 4.7 min.", "Together these used 9.5 vCPU-hours.", "These runs were for 8 cuts of its faces together."]}}